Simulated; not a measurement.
{"formula": "CrNpMoO6", "space_group": "P-31c", "property": "effective masses", "method": {"name": "r²SCAN+U without spin–orbit coupling or phonons, as the bare bands' conductivity masses, averaged over each edge's carriers at 300 K", "program": "The DFT code and BoltzTraP2 26.3.1", "known_error": "We have no test on magnets or on bands as narrow as its electrons', whose masses depend strongly on the functional and the U, and whose real carriers often hop as small polarons."}, "notes": ["A carrier's mass is the harmonic mean over directions.", "The distance to the next band is the least at one k-point, among the states within 0.1 eV of the edge.", "A density-of-states mass is that of one band with both spins which would hold as many carriers.", "The moments are held in their order, which a real crystal may have lost at 300 K. Another order, even of nearly the same energy, can halve or double a heavy mass.", "These masses can depend strongly on the U, and with the same U two codes differed by a quarter in one of our tests. Real carriers in such a crystal may hop as small polarons, which are left out.", "In reality an actinide's 5f bands are much changed by spin–orbit coupling and by correlation, which are left out, so the figures for any edge that is made of them are only a rough guide.", "Coordinates of k are in the reciprocal axes of the conventional cell.", "The remaining notes are on the crystal's structure and ground state.", "A partly filled 5f shell has several states in r²SCAN, and a calculation can end in one that is up to 0.1 eV per atom above the lowest, with another gap and another ranking of the magnetic orders.", "The ground state's moments on neptunium are the spins alone, without the orbital moments that spin–orbit coupling brings. The real moments on neptunium, and their order, may be quite different, or they may vanish.", "r²SCAN puts the filled 5f levels of neptunium too high and the empty ones too low, so the real gap may be much wider than r²SCAN's, as it was by 1.5 to 2 eV in our tests of three dioxides.", "r²SCAN+U can choose the wrong magnetic order, or give one to a crystal that really has none."], "structure": {"cell": {"a": 5.23, "c": 8.99}, "sites": [["Cr", "2c", "1/3", "2/3", 0.25], ["Np", "2d", "2/3", "1/3", 0.25], ["Mo", "2b", 0, 0, 0], ["O", "12i", 0.0142, 0.3467, 0.1309]], "relaxed_in": "r²SCAN+U (U = 1 eV on Cr and 2.7 eV on Mo)", "starting_structure": "a calculated one from the Alexandria database"}, "values": {"electron_mass_mₑ": 8.3, "electron_masses_by_direction_mₑ": {"in the ab plane": 8.2, "along c": 8.5}, "electron_density_of_states_mass_mₑ": 8.6, "effective_density_of_conduction_states_at_300_K_per_cm3": 6.3e+20, "conduction_bottom_at": "M", "distance_to_the_next_conduction_band_of_its_spin_eV": 0.0, "distance_to_the_conduction_bottom_of_the_other_spin_eV": 0.35, "hole_mass_mₑ": 3.0, "hole_masses_by_direction_mₑ": {"in the ab plane": 3.7, "along c": 2.1}, "hole_density_of_states_mass_mₑ": 2.6, "effective_density_of_valence_states_at_300_K_per_cm3": 1.1e+20, "valence_top_at": "near k = (0.34, 0.32, 0.45)", "distance_to_the_next_valence_band_of_its_spin_eV": 0.18, "distance_to_the_valence_top_of_the_other_spin_eV": 1.44}, "ground_state": {"method": "r²SCAN+U", "program": "dft", "energy_above_hull_meV_per_atom": 116, "magnetic_order": "ferromagnetic"}, "run_times": {"this_property": ["r²SCAN+U single point with band energies, 6 runs (18 atoms, 192 k-points, spin-polarised): from 28 s (bands at 7 k-points) to 1.8 min (bands at 320 k-points) on 16 vCPUs (Intel Xeon), summing to 5.9 min.", "BoltzTraP2, band interpolation and Boltzmann transport (18 atoms, 16 bands, 175 irreducible k-points): 9 s on 4 vCPUs (Intel Xeon).", "Together these used 95 vCPU-minutes."]}}